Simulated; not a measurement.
{"formula": "CaAl2O4", "space_group": "P2_1/m", "property": "barrier to an ion's migration", "of": {"ion": "O", "charge": -2, "mechanism": "vacancy", "path": "the easiest"}, "method": {"name": "r²SCAN in a supercell, on paths from nudged elastic bands in the learned potential PET-MAD", "program": "The DFT code, with UPET 0.3.1 and ASE 3.30 for the paths", "known_error": "For doubly charged ions in crystals without moments we have compared only four barriers with measurements, which plain r²SCAN missed by 0.1 to 0.3 eV, three of them too low."}, "notes": ["The barrier is the least energy, above the lowest form of one isolated vacancy, at which the hops that were found join into an endless path. The energy to make the vacancy, its binding to other defects, and zero-point motion are left out.", "The supercell has 56 atoms and repeats every 8.1 Å, with the crystal's lattice held. The vacancy is made by removing O²⁻, against a uniform background charge, so no polaron goes with it.", "The potential's own values come from structures that the learned potential PET-MAD relaxed and DFT didn't. The potential was trained on r²SCAN, and has no notion of charge.", "Within one search, any second potential only recalculates the energies, with no atom moved, and its figures aren't given here.", "An element's sites are numbered in the order in which the structure lists them.", "Fixed settings of the search for hops, unless a run says otherwise: BFGS relaxes the defect's forms to 0.015 eV/Å or for 150 steps, whichever comes first. A band starts with 5 to 9 images between its ends, and has springs of 1 eV/Å² and the improved tangent. FIRE moves it to 0.3 eV/Å or for 25 steps, and then, with its top image climbing and looser limits for the others, to 0.04 eV/Å or for 80 steps. A band that passes a resting place is split there. A top image that hasn't settled is then moved on its own, by BFGS. A hop is given up if its ends relax to other places, if over 0.12 eV/Å is left on its top image, or if an atom jumps over 2.2 Å between images. In a larger cell BFGS relaxes each form and saddle to 0.01 eV/Å or for 110 steps, with a saddle kept from moving along its band. Any band still running 120 minutes into the search is stopped, and so is any relaxation at 180 minutes.", "Fixed settings of DFT's correction of a hop: it takes up to 10 quasi-Newton steps, which start from the potential's force constants and move no atom over 0.2 Å. They end once the next is predicted to change the energy by under 0.02 eV, or 0.06 after the last that is allowed, and that change is added. A saddle whose first forces reach 0.15 eV/Å (rms) is also tested by a step off it, if any step is left.", "The remaining notes are on the crystal's structure and ground state.", "The gap in r²SCAN is typically 20 to 30% too narrow, by our tests."], "caution": "Some of these results are doubtful; see the notes after them.", "values": {"barrier_eV": 1.08, "path_crosses_the_crystal": "along b", "hops_calculated_in_DFT": [{"between": "O4 and O4", "length_Å": 2.53, "saddle_above_the_lowest_form_eV": 1.08}, {"between": "O4 and O2", "length_Å": 2.55, "saddle_above_the_lowest_form_eV": 1.93}, {"between": "O4 and O1", "length_Å": 2.85, "saddle_above_the_lowest_form_eV": 2.43}, {"between": "O4 and O3", "length_Å": 2.87, "saddle_above_the_lowest_form_eV": 2.73}], "energy_above_the_lowest_form_eV": {"O4": 0.0, "O2": 0.92, "O1": 1.12, "O3": 1.2}, "neighbours_of_the_moving_ion": {"at_the_limiting_saddle": "2 Al at 1.72 Å, 2 more Al at 2.43 Å and 4 O at 2.45 to 2.53 Å", "nearest_other_atom_there": "O at 2.94 Å", "nearest_Al_there_had_they_not_moved": "1.46 Å", "nearest_Al_when_it_is_on_its_lattice_site": "4 at 1.88 to 1.94 Å"}, "by_the_learned_potential_alone": {"barrier_without_size_correction_eV": null, "energies_along_the_limiting_hop_without_size_correction_eV": [0.11, 1.0, 1.77, 2.27, 1.64, 0.9, 0.13], "limiting_hop_bows_by_Å": 0.0}}, "structure": {"cell": {"a": 5.559, "b": 3.761, "c": 7.052, "beta": 101.4}, "sites": [["Ca", "2e", 0.2313, 0.25, 0.4282], ["Al", "2e", 0.3464, 0.25, 0.8712], ["Al", "2e", 0.8442, 0.25, 0.8877], ["O", "2e", 0.0424, 0.25, 0.6969], ["O", "2e", 0.1433, 0.25, 0.0746], ["O", "2e", 0.5568, 0.25, 0.6934], ["O", "2e", 0.6421, 0.25, 0.0715]], "relaxed_in": "r²SCAN", "starting_structure": "a calculated one from the Materials Project"}, "ground_state": {"method": "r²SCAN", "program": "dft", "energy_above_hull_meV_per_atom": 0, "magnetic_order": "none"}, "notes_on_the_results": {"notes": ["As the potential relaxes it in this supercell, without DFT, the vacancy is lowest at O2. It is 0.10 eV higher at O3, 0.11 eV higher at O4 and 0.11 eV higher at O1.", "The barrier isn't corrected for the strain between the defect and its periodic copies, which is often worth 0.1 eV. The potential's correction, from a cell of 280 atoms (15.1 Å), wasn't applied, since the potential is too far from r²SCAN here. By a sum over point charges, the charge's interaction with its copies makes the barrier too high by about 0.7 eV divided by the static permittivity, which wasn't calculated.", "On the potential's vacancy and saddle, r²SCAN found forces of 1.37 eV/Å (rms). Relaxing them in r²SCAN moved atoms by up to 0.35 Å. That took 4 steps for the vacancy and 1 step for the saddle.", "Joining hops into one network in all three directions takes 4.15 eV, by a calculation that rests partly on structures which only the potential relaxed.", "The potential's own barrier has no value, since the vacancy's forms shift against each other by 1.23 eV between supercells of 56 and 280 atoms. Taken as they stand, its energies give 2.27 eV in this supercell.", "The search follows a limited number of forms and hops, and can miss a lower path. Of 31 candidate hops, 19 were followed to a saddle."]}, "run_times": {"this_property": ["The learned potential PET-MAD, relaxations and nudged elastic bands for a vacancy's hops (55 atoms, at least 19 paths, minima and saddles relaxed again with 279 atoms): 27 min on 16 vCPUs (Intel Xeon).", "The learned potential PET-MAD, finite-difference Hessian to precondition DFT's steps, 8 runs (55 atoms): 32 to 39 s each on 4 vCPUs (Intel Xeon), summing to 4.6 min.", "r²SCAN single point, 42 runs (55 atoms, 1 k-point, charged cell): 10 to 16 s each on 4 vCPUs (AMD EPYC), summing to 9.1 min.", "Together these used 8.2 vCPU-hours."]}}